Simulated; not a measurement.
{"formula": "Cu2HgI4", "space_group": "P-42m", "property": "refractive index and optical absorption", "method": {"name": "r²SCAN+rVV10 by independent particles, moved to HSE06's gap, without excitons, local fields, phonons or spin–orbit coupling", "program": "dft", "known_error": "In our tests on 54 crystals with direct gaps over 1.2 eV, it missed the refractive index measured below the gap by 3% on average, while Abbe numbers were about a quarter too high, and absorption near the edge was often only half the measured."}, "notes": ["The onsets share the error of HSE06's gap. In our tests on 80 compounds of Cu or Ag, HSE06 missed the measured gap by 0.35 eV on average, and was usually too narrow.", "The remaining notes are on the crystal's structure and ground state.", "r²SCAN binds monovalent Cu in halides too weakly against divalent Cu and the metal, by 0.3 to 0.5 eV for each Cu atom in our tests against measurement. So it makes the real CuCl, CuBr and CuI unstable, and halides with less Cu too stable.", "r²SCAN+rVV10 puts Cu's and Ag's filled d levels too high, so such a compound's gap is typically 1 to 2 eV too narrow, and can close.", "With spin–orbit coupling a gap in r²SCAN+rVV10 is usually too narrow, so it needn't be nearer the real one than the gap without."], "caution": "Some of these results are doubtful; see the notes after them.", "structure": {"cell": {"a": 6.037, "c": 6.227}, "sites": [["Cu", "2e", 0.5, 0, 0], ["Hg", "1b", 0.5, 0.5, 0.5], ["I", "4n", 0.2308, 0.2308, 0.2371]], "relaxed_in": "r²SCAN+rVV10", "starting_structure": "a calculated one from the Materials Project"}, "values": {"refractive_index_at_long_wavelengths": 2.44, "electronic_permittivity": 5.97, "refractive_index_at_589_nm": 2.69, "refractive_index_at_589_nm_by_polarisation": {"across c": 2.66, "along c": 2.75}, "birefringence_at_long_wavelengths": 0.033, "birefringence_at_589_nm": 0.082, "abbe_number": null, "onset_of_direct_absorption_at_1_per_μm_eV": 1.5, "onset_above_band_gap_eV": 0.07, "onset_of_direct_absorption_at_10_per_μm_eV": 2.41, "direct_absorption_at_589_nm_per_μm": 5.3, "efficiency_of_an_ideal_solar_cell_0.5_μm_thick_by_direct_absorption_percent": 30.0}, "measured": ["Measured on Cu2HgI4 (I-42m): refractive index 2.168 (film, at 1064 nm)."], "ground_state": {"method": "r²SCAN+rVV10", "program": "dft", "energy_above_hull_meV_per_atom": 10, "magnetic_order": "none"}, "notes_on_the_results": {"notes": ["Every transition is moved up by 0.81 eV, which makes the least direct gap 1.47 eV, as in HSE06. The band gap in HSE06 is 1.43 eV, and without phonons nothing is absorbed between the two.", "The transition across r²SCAN+rVV10's least direct gap, at Γ, is weak: its Kane energy 2|p|²/m is 0.67 eV, as a mean over polarisations (0.00 across c and 2.0 along c). The first transition at that point whose mean Kane energy is 1 eV or more lies 0.03 eV higher.", "The polarisations' onsets lie close together: their spread, from where one reaches 1 per μm to where all do, is 0.03 eV.", "Up to 8 eV, the mean ε₂, smoothed, has peaks of 3.8 at 2.7 eV and 5.0 at 5.0 eV.", "Light of 589 nm lies above the direct gap, so the index there is the real part of a complex one, which we haven't tested and which can change fast with the wavelength. The mean index rises by 0.1837 from 656 to 486 nm, for an Abbe number of 9.2, which doesn't count, since the crystal absorbs at or near those wavelengths.", "Sunlight (AM1.5G) offers 31.5 mA/cm² above the band gap of 1.43 eV, of which a film 500 nm thick on a mirror, with no reflection at its front, absorbs 28.7. With only the radiative loss of a perfect absorber with that gap, a film's efficiency would be 30.0%. That is as uncertain as the absorption near the edge.", "The shift exceeds the gap that it corrects, so the strength of the absorption near the edge is uncertain. If p, d or f levels of Hg and I form a band edge, spin–orbit coupling mixes them, which can brighten a weak or forbidden transition, though not one that parity forbids.", "Spin–orbit coupling, which is left out, narrows the least direct gap by 0.23 eV, and may move the onsets by as much. The absorption at 589 nm could then be much stronger."]}, "run_times": {"this_property": ["HSE06 single point with band energies (7 atoms, 5×5×5 k-mesh, bands at 5 k-points): 51 s on 16 vCPUs (AMD EPYC).", "r²SCAN+rVV10 single point with independent-particle optics, 2 runs (7 atoms, 128 k-points): 25 s (1 k-point for the optics, 12 empty bands) and 2.6 min (40 empty bands) on 4 vCPUs (AMD EPYC).", "Together these used 26 vCPU-minutes."]}}